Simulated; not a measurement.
{"material": "amorphous Hf₈₀Sr₁₁Si₉ oxynitride with 17% N", "family": "amorphous high-κ oxides", "design": {"base": "Hf", "second": "Si", "second_percent": 9, "third": "Sr", "third_percent": 11, "fourth": null, "fourth_percent": 0, "nitrogen": 17}, "nominal_atomic_percent": {"Hf": 29.18, "N": 10.8, "O": 52.73, "Si": 3.28, "Sr": 4.01}, "method": "The learned potential PET-MAD-S 1.6 cooled 6 melts of about 99 atoms (starting temperature 4300 to 4500 K) at 95 to 99 K/ps, with its pressure corrected to DFT's, to 45% of their starting temperature, and then to 300 K in a few ps. r²SCAN+rVV10 then relaxed each glass's atoms and volume at 0 K. Springs kept the hot anions from pairing. So fast a quench leaves more disorder than a real glass has, and the composition may really crystallise or unmix. VASP then calculated the cells in r²SCAN+rVV10 at one k-point, without spin. A cell counts as relaxed if no force is over 0.15 eV/Å. A learned potential proposes how the ions follow a strain or a field, and directions in which it slides are pinned. That can leave one cell's modulus a fifth too high. The moduli are Voigt's averages, an upper bound. Neighbours are counted within 1.32 times the cation's usual distance to its three nearest anions, and their means are over the cations. The mean bond length averages each kind of bond's median. The formation energy is from the elements' crystals and molecules, whose runs had their own cutoff and k-meshes, with no correction. The electrons' responses are plain r²SCAN's. The spectrum is of independent electrons on a finer mesh, with the empty bands raised by HSE06's shift. Tauc's line is fitted where α is 30,000 to 200,000 per cm, and no gap is given where it ends well below the cells' lowest transitions. The index is at 633 nm, from ε∞ in a finite field, with that spectrum's dispersion.", "check_against_measurements": {"summary": "Against measurements on dense films and bulk glasses of oxides and oxynitrides, this method's mean error, and its root-mean-square error in a change, were: density 1% low and 5% (45 cases); Young's modulus 18% low and 21% (29 cases); index 1% high and 3% (34 cases); dielectric constant κ 3% low and 37% (76 cases); Tauc gap 13% low and 23% (31 cases, and 1 with no value). Over amorphous materials of all sorts, they were 1% high and 2% for 50 bond lengths, and 1% high and 13% for 53 coordination numbers. No formation energy or thermal conductivity was compared.", "properties": {"density": {"bar": "met", "least_change_taken_as_resolved": "12%"}, "Young's modulus": {"bar": "missed, with an error in a change of 21% (23% among films), against a bar of 11% and 64% for predicting no change", "least_change_taken_as_resolved": "26%"}, "refractive index": {"bar": "missed, with an error in a change of 4.1% among films, against a bar of 3.5% and 19% for predicting no change", "least_change_taken_as_resolved": "7%"}, "dielectric constant κ": {"bar": "missed, with an error in a change of 37% (45% among films), against a bar of 15% and 90% for predicting no change", "least_change_taken_as_resolved": "57%"}, "Tauc gap": {"bar": "missed, with an error in a change of 23%, against a bar of 9% and 39% for predicting no change", "least_change_taken_as_resolved": "26%"}, "mean bond length": {"bar": "missed, with an error in a change of 2.7% among films, against a bar of 2% and 22% for predicting no change", "least_change_taken_as_resolved": "4%"}, "mean coordination number": {"bar": "missed, with an error in a change of 13% (15% among films), against a bar of 10% and 69% for predicting no change", "least_change_taken_as_resolved": "17%"}}}, "density_g_per_cm3": {"mean": 8.223, "standard_error": 0.103, "cells": 6}, "youngs_modulus_gpa": {"mean": 124.124, "standard_error": 1.726, "cells": 6}, "refractive_index": {"mean": 2.094, "standard_error": 0.02, "cells": 4}, "static_dielectric_constant": {"mean": 17.043, "standard_error": 0.642, "cells": 4}, "tauc_gap_ev": {"mean": 4.182, "standard_error": 0.075, "cells": 4}, "mean_coordination": {"mean": 5.912, "standard_error": 0.064, "cells": 6}, "mean_bond_length_angstrom": {"mean": 2.152, "standard_error": 0.005, "cells": 6}, "formation_energy_ev_per_atom": {"mean": -3.252, "standard_error": 0.013, "cells": 6}, "reuss_lower_bound_on_youngs_modulus_gpa": 114.584, "neighbours": {"Hf": {"N": {"number": 1.254, "median_distance_angstrom": 2.136}, "O": {"number": 4.659, "median_distance_angstrom": 2.098}}, "N": {"Hf": {"number": 3.391, "median_distance_angstrom": 2.136}, "Si": {"number": 0.219, "median_distance_angstrom": 1.71}, "Sr": {"number": 0.266, "median_distance_angstrom": 2.827}}, "O": {"Hf": {"number": 2.583, "median_distance_angstrom": 2.098}, "Si": {"number": 0.202, "median_distance_angstrom": 1.648}, "Sr": {"number": 0.513, "median_distance_angstrom": 2.614}}, "Si": {"N": {"number": 0.737, "median_distance_angstrom": 1.71}, "O": {"number": 3.316, "median_distance_angstrom": 1.648}}, "Sr": {"N": {"number": 0.708, "median_distance_angstrom": 2.827}, "O": {"number": 6.667, "median_distance_angstrom": 2.614}}}, "spectrum": {"note": "Near and below the gap it includes the defect states that so fast a quench leaves.", "photon_energy_ev": [3.2, 3.7, 4.2, 4.7, 5.2, 5.7, 6.2, 6.7, 7.2], "epsilon_2": [0.0, 0.005, 0.022, 0.295, 1.084, 1.845, 2.609, 3.436, 4.093]}, "notes_on_the_results": {"remarks": ["HSE06's highest filled and lowest empty levels at Γ, which may be a defect's, lie 4.15, 4.13, 3.60, 4.23 eV apart in the cells. It puts the six levels on each side of the gap 0.91 eV further apart, on average, than r²SCAN does.", "Tauc's line is fitted to the cells' mean r²SCAN spectrum of independent electrons, raised by that much, where α is 30,000 to 200,000 cm⁻¹. α first reaches 10,000 cm⁻¹ at 4.45 eV and 100,000 cm⁻¹ at 5.15 eV.", "The cells' own indices are 2.119, 2.035, 2.100, 2.123, and those cells' mean density is 8.251 g/cm³."]}, "run_times": ["melt and quench on the learned potential PET-MAD-S 1.6 (with VASP's single points, to correct its pressure), 6 runs (96 to 104 atoms): 7,044 to 15,306 s each on 4 vCPUs (AMD EPYC).", "r²SCAN+rVV10 relaxation in VASP, 6 runs (96 to 104 atoms): 285 to 1,349 s each on 16 vCPUs (AMD EPYC).", "r²SCAN response to a field in VASP, 4 runs (96 to 104 atoms): 1,632 to 2,970 s each on 16 vCPUs (AMD EPYC).", "r²SCAN+rVV10 force constants in VASP, 4 runs (96 to 104 atoms): 701 to 1,195 s each on 16 vCPUs (AMD EPYC).", "r²SCAN+rVV10 elastic constants in VASP, 6 runs (96 to 104 atoms): 929 to 2,679 s each on 16 vCPUs (AMD EPYC, Intel Xeon).", "HSE06 levels in VASP, 4 runs (96 to 104 atoms): 181 to 368 s each on 16 vCPUs (AMD EPYC).", "r²SCAN optical spectrum in VASP, 4 runs (96 to 104 atoms): 414 to 1,140 s each on 16 vCPUs (AMD EPYC, Intel Xeon)."]}